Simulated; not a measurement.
{"material": "P6₃/mmc Ti₂AlN(0001) on P6/mmm YGa₂(10-11)", "family": "joints between two conductors", "design": {"substrate": "YGa2", "film": "Ti2AlN", "fit": 1}, "method": "One abrupt interface between two stoichiometric slabs in vacuum, at 0 K, with the film strained to the substrate. Indices are on the axes of each space group's standard setting. Each crystal was relaxed beforehand in r²SCAN+rVV10 in VASP. The learned potential PET-MAD ranked its faces and endings, and with D3 chose the arrangement, and but for magnetic metals and some other magnets set the film's thinning and inner displacements and each slab's far face, which DFT holds as they are. r²SCAN+rVV10 in our DFT code (PAW, 480 eV, dipole correction) relaxed up to 6 Å on each side of the interface, and the same atoms of each slab alone, for up to three pairs of endings. The values are those of the pair with the highest work of separation less the cost of its two cuts, which is the potential's less what the bare slabs gain in DFT.", "check_against_measurements": {"summary": "The works were compared with published values for 30 pairs. The 6 pairs of solid elements, whose values rest on estimated surface energies, were 0.27 J/m² off (root mean square), but the 24 of a metal on a carbide, nitride or boride, mostly measured as liquid drops and then raised by 28% (the median by which the solid metals' calculated surface energies exceed their liquids' measured surface tensions), were 1.3 J/m² too high on average, and their differences hardly beat predicting none (1.15 against 1.26 J/m²). The work functions of 41 faces, nearly all of elements, were 0.31 eV off, and 0.11 eV too low on average. Works between other compounds, and the distance, are unchecked. About a fifth of the library was added after this comparison: most of its magnets, ordered alloys and semimetals, every crystal of over 24 atoms, and those with Pr, Nd or a noble gas.", "properties": {"work of separation": {"bar": "missed, with an error in a change of 1.18 J/m², against a bar of 0.45 and 1.44 for predicting no change", "least_change_taken_as_resolved": "1.45 J/m²"}, "contact potential": {"bar": "missed, with an error in a change of 0.41 eV, against a bar of 0.30 and 0.82 for predicting no change", "least_change_taken_as_resolved": "0.45 eV"}}}, "warnings": ["Nothing tests how far the two crystals would react in time, or whether this interface could be grown. Other faces, endings or oxygen contents can give very different values."], "substrate": {"formula": "YGa2", "space_group": "P6/mmm", "lattice_lengths_A": [4.164, 4.164, 4.111], "face": "(10-11)", "cells_in_the_ending": 1, "outer_planes_before_relaxing": "Ga, Y at 0.5 Å, Ga at 0.9 Å, Ga at 2.7 Å", "on_the_relaxed_bare_face": "each element's outermost atom lies at a depth of 0.0 Å for Ga and 0.4 Å for Y", "bare_work_function_eV": 4.17}, "film": {"formula": "Ti2AlN", "space_group": "P6_3/mmc", "lattice_lengths_A": [2.975, 2.975, 13.605], "face": "(0001)", "cells_in_the_ending": 1, "outer_planes_before_relaxing": "Ti, N at 1.2 Å, Ti at 2.3 Å", "on_the_relaxed_bare_face": "each element's outermost atom lies at a depth of 0.0 Å for Ti, 1.1 Å for N and 4.6 Å for Al", "note": "The lattice lengths are the unstrained crystal's, and the bare levels the strained film's.", "bare_work_function_eV": 4.87}, "fit": "12 cells of Ti₂AlN(0001) on 4 of YGa₂(10-11), with [11-20] along [11-2-3], in 91.1 Å² and 156 atoms; the film is strained by +0.7% and −1.7% in the plane and +0.4% along its normal", "values": {"work_of_separation_J_per_m2": 3.32, "shortest_distance_across_A": 2.55, "contact_potential_eV": 0.7}, "standard_errors": {}, "definitions": {"work_of_separation_J_per_m2": "The energy to part the interface into two relaxed slabs, with the film still strained.", "shortest_distance_across_A": "The shortest distance between an atom of the substrate and one of the film.", "contact_potential_eV": "The film's work function less the substrate's, on the bare faces that join."}, "search": ["the learned potential PET-MAD, with D3's dispersion, relaxed 32 placings of 2 pairs of endings, and has a work of separation of 3.83 J/m² for this one", "YGa₂ ends, before relaxing and in one cell of its face, in Ga, Y at 0.5 Å, Ga at 0.9 Å, Ga at 2.7 Å", "Ti₂AlN ends, before relaxing and in one cell of its face, in Ti, N at 1.2 Å, Ti at 2.3 Å"], "other_endings": [], "bonding": "shortest distance across 2.55 Å (Ti–Ga, the film's atom first); contacts within 1.17 times their covalent radii and 0.7 Å of both atoms' shortest: Ti–Ga 24.2 per nm² at 2.55–3.27 Å, Ti–Y 7.7 per nm² at 2.92–3.32 Å", "structure": {"cell_A": [[-2.082, 5.468, 0.0], [-14.573, -5.468, 0.0], [0.0, 0.0, 38.4]], "symbols": "Ga Y Ga Ga Y Ga Ga Y Ga Ga Y Ga Ga Y Ga Ga Y Ga Ga Y Ga Ga Y Ga Ga Y Ga Ga Y Ga Ga Y Ga Ga Y Ga Ga Y Ga Ga Y Ga Ga Y Ga Ga Y Ga Ga Y Ga Ga Y Ga Ga Y Ga Ga Y Ga Al Ti N Ti Al Ti N Ti Al Ti N Ti Al Ti N Ti Al Ti N Ti Al Ti N Ti Al Ti N Ti Al Ti N Ti Al Ti N Ti Al Ti N Ti Al Ti N Ti Al Ti N Ti Al Ti N Ti Al Ti N Ti Al Ti N Ti Al Ti N Ti Al Ti N Ti Al Ti N Ti Al Ti N Ti Al Ti N Ti Al Ti N Ti Al Ti N Ti Al Ti N Ti Al Ti N Ti", "substrate_atoms": 60, "positions_from_the_learned_potential_A": [[-8.34, -2.13, 6.67], [-8.34, 1.32, 7.07], [-6.26, -0.99, 7.32], [-10.41, 0.6, 9.25], [-8.33, -1.66, 9.76], [-8.33, 1.44, 10.18], [-8.33, 3.05, 11.97], [-10.41, 0.71, 12.42], [-8.33, -1.63, 12.88], [-8.39, -0.11, 14.73], [-8.29, 3.07, 15.17], [-10.41, 0.99, 15.63], [-10.46, 2.03, 18.12], [-12.51, -0.07, 17.56], [-6.13, -2.18, 18.28], [-6.26, 3.34, 6.67], [-4.17, 1.32, 7.07], [-4.17, 4.48, 7.32], [-6.25, 0.6, 9.25], [-6.25, 3.81, 9.76], [-4.17, 1.44, 10.18], [-4.16, 3.05, 11.97], [-6.25, 0.71, 12.42], [-6.25, 3.84, 12.88], [-4.1, -0.07, 14.69], [-4.18, 3.03, 15.13], [-6.25, 0.76, 15.4], [-6.26, 2.08, 17.37], [-8.3, -0.09, 17.67], [-4.17, 2.86, 18.27], [-2.09, 3.34, 6.67], [-14.58, -4.15, 7.07], [-14.58, -0.99, 7.32], [-2.09, 0.6, 9.25], [-2.08, 3.81, 9.76], [-14.58, -4.03, 10.18], [-14.57, -2.42, 11.97], [-2.08, 0.71, 12.42], [-2.08, 3.84, 12.88], [-2.08, 5.37, 14.7], [-14.56, -2.41, 15.16], [-2.03, 0.89, 15.65], [-1.87, 1.85, 18.08], [-4.05, -0.24, 17.65], [-14.46, -2.08, 18.22], [-12.5, -2.13, 6.67], [-12.5, 1.32, 7.07], [-10.42, -0.99, 7.32], [-14.58, 0.6, 9.25], [-12.49, -1.66, 9.76], [-12.5, 1.44, 10.18], [-10.41, -2.42, 11.97], [-14.57, 0.71, 12.42], [-12.49, -1.63, 12.88], [-12.48, -0.04, 14.68], [-10.44, -2.37, 15.17], [-12.51, -4.6, 15.58], [-12.56, -3.62, 17.95], [-2.16, 5.01, 17.6], [-10.55, -1.98, 18.14], [-1.52, 1.91, 31.73], [-14.75, -4.62, 29.5], [-14.46, -2.94, 28.32], [-1.5, 1.92, 27.15], [-14.74, -4.61, 24.94], [-1.51, 1.96, 22.73], [-14.46, -2.9, 21.55], [-14.78, -4.54, 20.38], [-4.47, 2.36, 31.73], [-3.13, 1.31, 29.5], [-2.84, 2.98, 28.32], [-4.45, 2.38, 27.15], [-3.12, 1.31, 24.94], [-4.48, 2.39, 22.72], [-2.87, 3.02, 21.58], [-3.18, 1.34, 20.42], [-2.56, 4.64, 31.73], [-15.79, -1.88, 29.5], [-15.5, -0.21, 28.32], [-2.54, 4.65, 27.15], [-15.78, -1.88, 24.94], [-2.55, 4.69, 22.73], [-15.52, -0.18, 21.54], [-15.84, -1.85, 20.44], [-3.43, -0.37, 31.73], [-4.17, 4.04, 29.5], [-1.8, 0.25, 28.32], [-3.41, -0.36, 27.15], [-4.16, 4.05, 24.94], [-3.42, -0.33, 22.74], [-1.8, 0.31, 21.58], [-4.19, 4.13, 20.46], [-6.38, 0.08, 31.73], [-5.04, -0.97, 29.5], [-4.74, 0.7, 28.32], [-6.36, 0.1, 27.15], [-5.02, -0.96, 24.94], [-6.35, 0.1, 22.74], [-4.77, 0.73, 21.56], [-5.07, -0.96, 20.48], [-9.33, 0.54, 31.73], [-7.99, -0.52, 29.5], [-7.69, 1.16, 28.32], [-9.31, 0.55, 27.15], [-7.97, -0.51, 24.94], [-9.32, 0.51, 22.76], [-7.67, 1.13, 21.58], [-7.96, -0.57, 20.55], [-7.42, 2.82, 31.73], [-6.08, 1.76, 29.5], [-5.79, 3.44, 28.32], [-7.4, 2.83, 27.15], [-6.07, 1.77, 24.94], [-7.38, 2.8, 22.73], [-5.8, 3.44, 21.54], [-6.09, 1.79, 20.22], [-8.29, -2.19, 31.73], [-9.03, 2.22, 29.5], [-6.65, -1.58, 28.32], [-8.27, -2.18, 27.15], [-9.01, 2.23, 24.94], [-8.27, -2.22, 22.76], [-6.64, -1.62, 21.63], [-9.02, 2.14, 20.48], [-11.23, -1.74, 31.73], [-9.89, -2.79, 29.5], [-9.6, -1.12, 28.32], [-11.22, -1.73, 27.15], [-9.88, -2.79, 24.94], [-11.22, -1.74, 22.71], [-9.6, -1.16, 21.58], [-9.85, -2.86, 20.45], [-14.18, -1.28, 31.73], [-12.84, -2.34, 29.5], [-12.55, -0.66, 28.32], [-14.17, -1.27, 27.15], [-12.83, -2.33, 24.94], [-14.16, -1.26, 22.71], [-12.54, -0.67, 21.53], [-12.8, -2.31, 20.36], [-12.28, 1.0, 31.73], [-10.93, -0.06, 29.5], [-10.64, 1.61, 28.32], [-12.26, 1.01, 27.15], [-10.92, -0.05, 24.94], [-12.27, 0.97, 22.71], [-10.63, 1.56, 21.61], [-10.87, -0.09, 20.34], [-13.14, -4.02, 31.73], [-13.88, 0.4, 29.5], [-11.51, -3.4, 28.32], [-13.13, -4.0, 27.15], [-13.87, 0.4, 24.94], [-13.12, -3.99, 22.7], [-11.5, -3.42, 21.52], [-13.92, 0.38, 20.36]], "relaxed_positions_A": [[-8.34, -2.13, 6.67], [-8.34, 1.32, 7.07], [-6.26, -0.99, 7.32], [-10.41, 0.6, 9.25], [-8.33, -1.66, 9.76], [-8.33, 1.44, 10.18], [-8.33, 3.05, 11.97], [-10.41, 0.71, 12.42], [-8.33, -1.63, 12.88], [-8.39, -0.08, 14.7], [-8.28, 3.06, 15.18], [-10.41, 0.93, 15.65], [-10.46, 2.09, 18.14], [-12.51, -0.02, 17.59], [-6.1, -2.21, 18.33], [-6.26, 3.34, 6.67], [-4.17, 1.32, 7.07], [-4.17, 4.48, 7.32], [-6.25, 0.6, 9.25], [-6.25, 3.81, 9.76], [-4.17, 1.44, 10.18], [-4.16, 3.05, 11.97], [-6.25, 0.71, 12.42], [-6.25, 3.84, 12.88], [-4.11, -0.06, 14.67], [-4.2, 3.04, 15.14], [-6.25, 0.67, 15.48], [-6.25, 2.12, 17.35], [-8.31, -0.09, 17.72], [-4.17, 2.84, 18.32], [-2.09, 3.34, 6.67], [-14.58, -4.15, 7.07], [-14.58, -0.99, 7.32], [-2.09, 0.6, 9.25], [-2.08, 3.81, 9.76], [-14.58, -4.03, 10.18], [-14.57, -2.42, 11.97], [-2.08, 0.71, 12.42], [-2.08, 3.84, 12.88], [-2.09, 5.39, 14.68], [-14.57, -2.42, 15.19], [-2.05, 0.85, 15.66], [-1.85, 1.87, 18.11], [-4.05, -0.23, 17.67], [-14.46, -2.03, 18.28], [-12.5, -2.13, 6.67], [-12.5, 1.32, 7.07], [-10.42, -0.99, 7.32], [-14.58, 0.6, 9.25], [-12.49, -1.66, 9.76], [-12.5, 1.44, 10.18], [-10.41, -2.42, 11.97], [-14.57, 0.71, 12.42], [-12.49, -1.63, 12.88], [-12.48, -0.01, 14.66], [-10.42, -2.37, 15.16], [-12.53, -4.65, 15.62], [-12.63, -3.63, 17.99], [-2.18, 5.02, 17.6], [-10.62, -2.0, 18.19], [-1.51, 1.94, 31.8], [-14.74, -4.58, 29.57], [-14.45, -2.9, 28.39], [-1.49, 1.96, 27.23], [-14.73, -4.57, 25.02], [-1.5, 1.99, 22.77], [-14.45, -2.87, 21.6], [-14.76, -4.49, 20.39], [-4.45, 2.4, 31.8], [-3.11, 1.34, 29.57], [-2.82, 3.02, 28.39], [-4.44, 2.41, 27.23], [-3.1, 1.35, 25.02], [-4.46, 2.43, 22.75], [-2.86, 3.05, 21.6], [-3.16, 1.38, 20.44], [-2.55, 4.68, 31.8], [-15.78, -1.84, 29.57], [-15.49, -0.17, 28.39], [-2.53, 4.69, 27.23], [-15.77, -1.84, 25.02], [-2.54, 4.73, 22.77], [-15.51, -0.14, 21.58], [-15.84, -1.8, 20.48], [-3.41, -0.33, 31.8], [-4.15, 4.08, 29.57], [-1.78, 0.28, 28.39], [-3.4, -0.32, 27.23], [-4.14, 4.09, 25.02], [-3.41, -0.3, 22.78], [-1.79, 0.35, 21.6], [-4.19, 4.17, 20.49], [-6.36, 0.12, 31.8], [-5.02, -0.93, 29.57], [-4.73, 0.74, 28.39], [-6.35, 0.13, 27.23], [-5.01, -0.93, 25.02], [-6.34, 0.14, 22.79], [-4.76, 0.77, 21.59], [-5.07, -0.93, 20.53], [-9.31, 0.58, 31.8], [-7.97, -0.48, 29.57], [-7.68, 1.2, 28.39], [-9.3, 0.59, 27.23], [-7.96, -0.47, 25.02], [-9.3, 0.54, 22.81], [-7.67, 1.16, 21.63], [-7.94, -0.54, 20.58], [-7.4, 2.86, 31.8], [-6.06, 1.8, 29.57], [-5.77, 3.47, 28.39], [-7.39, 2.87, 27.23], [-6.05, 1.81, 25.02], [-7.37, 2.83, 22.78], [-5.79, 3.47, 21.57], [-6.09, 1.82, 20.27], [-8.27, -2.16, 31.8], [-9.01, 2.26, 29.57], [-6.64, -1.54, 28.39], [-8.26, -2.14, 27.23], [-9.0, 2.26, 25.02], [-8.25, -2.19, 22.82], [-6.64, -1.6, 21.67], [-9.02, 2.16, 20.51], [-11.22, -1.7, 31.8], [-9.88, -2.76, 29.57], [-9.59, -1.08, 28.39], [-11.21, -1.69, 27.23], [-9.87, -2.75, 25.02], [-11.21, -1.72, 22.75], [-9.58, -1.14, 21.63], [-9.82, -2.83, 20.48], [-14.17, -1.25, 31.8], [-12.83, -2.3, 29.57], [-12.54, -0.63, 28.39], [-14.15, -1.23, 27.23], [-12.82, -2.29, 25.02], [-14.16, -1.22, 22.75], [-12.53, -0.64, 21.57], [-12.8, -2.28, 20.4], [-12.26, 1.03, 31.8], [-10.92, -0.02, 29.57], [-10.63, 1.65, 28.39], [-12.25, 1.05, 27.23], [-10.91, -0.02, 25.02], [-12.25, 1.0, 22.75], [-10.62, 1.59, 21.65], [-10.86, -0.06, 20.39], [-13.13, -3.98, 31.8], [-13.87, 0.43, 29.57], [-11.5, -3.36, 28.39], [-13.11, -3.97, 27.23], [-13.86, 0.44, 25.02], [-13.12, -3.96, 22.74], [-11.49, -3.39, 21.56], [-13.91, 0.41, 20.39]], "largest_force_eV_per_A": 0.02}, "run_times": ["structure search with the learned potential PET-MAD and D3 (156 atoms): 235 s on 16 vCPUs (AMD EPYC).", "r²SCAN+rVV10 relaxation of a slab in our DFT code, 3 runs (60 to 156 atoms): 151 to 533 s each on 16 vCPUs (AMD EPYC).", "r²SCAN+rVV10 single point of a slab in our DFT code, 3 runs (60 to 156 atoms): 59 to 265 s each on 16 vCPUs (AMD EPYC, Intel Xeon)."]}